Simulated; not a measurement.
{"property": "capture of carriers at a defect's level", "host": "β-Si₃N₄", "formula": "Si3N4", "space_group": "P6_3/m", "defect": "Hf on a site of Si next to O on a site of N", "symbol": "Hf_Si–O_N", "level": "(-2/-3)", "lies_on": "site 2 of N's 2 kinds (3 Si at a mean 1.74 Å in the crystal)", "series": ["Capture at the levels of Hf_Si–O_N in β-Si₃N₄", "Capture at the (-2/-3) level of Hf_Si in β-Si₃N₄, alone and with a neighbouring defect", "Capture at the (-2/-3) level of O_N in β-Si₃N₄, alone and with a neighbouring defect"], "method": "Every value is calculated by DFT, and not measured, in our plane-wave PAW DFT code. Each is under its method's name: the screened hybrid HSE06; DD-r²SCAN, which is r²SCAN with a share of 1/ε∞ = 0.248 of unscreened exact exchange; the middle-range hybrid HISS; or plain r²SCAN, whose gap is too narrow. The cell has 168 sites, on r²SCAN's lattice, with one mean-value k-point and smooth cutoffs centred on 510 eV (HSE06 and HISS) and 540 eV (DD-r²SCAN and r²SCAN). Each charge's start came from a search of many sites, shapes and spins in r²SCAN and HSE06, on an earlier build. HSE06 relaxed those starts. To find two states that a downhill path joins, one charge's structure is then given the other charge and relaxed. Each method relaxed both states at those spins, and followed each along the line through the minima, with closed shells kept unpolarised. Lower electronic states were searched for at both minima's structures, and not at the other points. The points take a looser SCF tolerance than the default, which moved a test's energy by under 0.2 meV. Where the carrier leaves its orbital on the defect, the difference of the two curves is extended as a straight line. Levels have Kumagai and Oba's correction (Phys. Rev. B 89, 195205), and count from that method's own band edges. The ions beyond the cell are added, as a second vibration that a point charge displaces, to the relaxation energies, Huang–Rhys factors, light, barriers and cross-sections. Cross-sections follow Alkauskas, Yan and Van de Walle (Phys. Rev. B 90, 075202), on each method's anharmonic curves. All take HSE06's electron–phonon coupling with the bands within 26 meV of the edge, uncorrected for the cell's charge, and a point charge's Sommerfeld factor at HSE06's harmonic mean mass. That analysis is by our own code. There is no spin–orbit coupling, dispersion term, vibrational entropy or narrowing of the gap by vibrations.", "lab_check": {"result": "This kind missed most of the marks that were set before it was compared with measurements. Only its levels passed. The figures are HSE06's, mostly for Si, Ge and GaN, and no gate oxide or silicon nitride was checked.", "levels": "Passed in HSE06 and DD-r²SCAN, and missed in the other two. 55 of 57 were found, and missed by 0.13 eV on average (10% of the gap), and by up to 0.67. DD-r²SCAN's missed by 0.13, HISS's by 0.18 and r²SCAN's by 0.28. Differences within a host missed by 0.14 eV, which is 90% of their mean size, though those over 0.2 eV had the right sign in 93% of pairs. The only three in oxides (Ga₂O₃ and ZnO) were all about 0.4 eV too shallow (34 to 71% of their depth). HSE06's gaps of GaN and AlN are 8% too narrow, and the other hybrids' 5 to 16% too wide. Oxides' gaps may be further off.", "relaxation_energies": "Missed. 20 were too large by 0.17 eV on average (53% of the measured mean), as an offset and not a factor, and the other hybrids' were larger still. In GaN about 0.07 eV of that comes from how the measured ones are defined. Changes within a host were good to 28%, and those over 0.1 eV had the right sign in 96% of pairs. Ten phonon energies were 37% too low, largely as they leave out the ions beyond the cell.", "light": "Missed. All 16 energies were too low, by 0.45 eV on average (17%; DD-r²SCAN's missed by 12% and HISS's by 11%) and by up to 1.3 in ZnO, though changes over 0.2 eV within a host all had the right sign. Ten widths in GaN were within 11% on average, but their order was unreliable.", "cross_sections": "Missed badly. 30 of 44 got a value. The 16 that release under three times their relaxation energy were off by a median factor of 10, and by up to 10⁵. The other 14 were off by a median factor of about 6,000, and by up to 10¹⁰ or more, nearly all too low, as were all 7 at attractive centres.", "barriers": "Missed. The cross-sections' own had a value for only 11, which missed by 0.02 eV on average, or as much as their size. Of the 16 classical barriers on the curves, 8 were under 0.1 eV, and the rest were 0.12 to 2.3 eV. So a high barrier or a small cross-section here doesn't show that the real capture is slow."}, "known_error": "A random sample, of 69 levels of 25 defects, was repeated in HSE06 in a cell about twice as large, at one k-point. In gaps over 2 eV the levels moved by 0.3% of the gap on average, the relaxation energies by 1.5% of their mean and the barriers by 5% of theirs. In narrower gaps those were 1.3%, 7% and 27%, the last mostly in a few cases. Cross-sections typically moved under twofold, but at worst by over 10⁵ (in Ge). By the later, fuller set of those repeats, about one in nine distances between the minima, and one in seven Huang–Rhys factors, moved by 10% or more. Searching 26 crossings in all coordinates changed their barriers by about 20% of their mean, and lowered 5 by over 0.1 eV. In a small cell, VASP's HSE06 repeated 172 sums of the two relaxation energies to 0.3% of their mean in the wider gaps, and to 0.5% in the narrower. In one more it ended in another electronic state, and was 55% higher. A barrier that rests on an extended curve is rough. Searching 61 defects again, with three times the random moves, found a lower state at 7 of their 183 stable charges (4%).", "definitions": "Q is the mass-weighted distance along the straight line from the higher charge's minimum (x = 0) to the lower's (x = 1). A charge's relaxation energy is its energy at the other's structure above its own minimum. Its phonon energy is from the cell's curvature along Q about that minimum, and its Huang–Rhys factor counts the phonons in its relaxation. A barrier on the curves is the least classical energy at which the two states meet, with the carrier at its band's edge. Tunnelling or a crossing off the line can make a real activation energy far lower, and a repulsive centre's field adds to it. Marcus's is (released − λ)²/4λ, for the mean relaxation energy λ, where the two are within twofold. A capture is inverted if it releases more than the final charge's relaxation energy. Light's energies are vertical ones, between the level and that band's edge. They're given where they lie in the gap and both charges keep the carrier on the defect, and don't show that it glows. A width is at half height, for a Gaussian. It takes one vibration along the line for all those in the cell, and so is narrower than they would give wherever soft and stiff ones both take part. A cross-section is for direct capture by many phonons alone, into one final structure, and is the coefficient over √(3kT/m), with the density-of-states mass. It leaves out capture through excited or hydrogen-like states, other vibrations, Auger capture and light, so a real one can be far larger. The carrier is taken to be in its band, though many oxides trap holes by themselves. A host's atom between the sites, with an empty site beside it, has sometimes just swung aside by about 1 Å, with its bonds whole. A small v is a vacancy.", "notes_with_values_in_HSE06_unless_they_name_another_method": ["Some of these results are doubtful; see the notes after them."], "band_gap_eV": {"HSE06": 5.77, "DD-r²SCAN": 6.95, "HISS": 6.62, "r²SCAN": 4.99}, "level_above_valence_band_eV": {"HSE06": 3.59, "DD-r²SCAN": 4.17, "HISS": 4.07, "r²SCAN": 3.08}, "distance_between_the_minima_u½Å": {"HSE06": 3.11, "DD-r²SCAN": 1.56, "HISS": 1.55, "r²SCAN": 3.08}, "longest_move_of_an_atom_Å": {"HSE06": 0.34, "DD-r²SCAN": 0.11, "HISS": 0.11, "r²SCAN": 0.34}, "part_of_each_relaxation_energy_from_ions_beyond_the_cell_eV": 0.21, "states": [{"charge": -2, "net_spin_μB": 1, "structure_in_HSE06": "One Hf lies 0.65 Å from a 4-fold site of Si, with 1 O at 1.96 Å and 3 N at 2.04 to 2.28 Å. One O lies between the sites, with 1 Si at 1.77 Å and 1 Hf at 1.96 Å. A 3-fold site of N is empty, 1.39 Å from the Hf and 1.96 Å from the O. Those two atoms are 1.96 Å apart.", "relaxation_energy_eV": {"HSE06": 0.83, "DD-r²SCAN": 0.82, "HISS": 0.84, "r²SCAN": 0.79}, "phonon_energy_meV": {"HSE06": 26, "DD-r²SCAN": 46, "HISS": 47, "r²SCAN": 26}, "Huang_Rhys_factor": {"HSE06": 25.0, "DD-r²SCAN": 15.0, "HISS": 15.0, "r²SCAN": 24.0}}, {"charge": -3, "net_spin_μB": 0, "structure_in_HSE06": "One Hf lies 0.55 Å from a 4-fold site of Si, with 1 O at 1.99 Å, 3 N at 2.07 to 2.23 Å and 2 Si at 2.67 Å. One O lies between the sites, with 1 Si at 1.64 Å and 1 Hf at 1.99 Å. A 3-fold site of N is empty, 1.39 Å from the Hf and 2.07 Å from the O. Those two atoms are 1.99 Å apart. Of the host's other atoms, these have drawn apart: Si–N from 1.73 to 2.58 Å.", "relaxation_energy_eV": {"HSE06": 0.84, "DD-r²SCAN": 0.84, "HISS": 0.86, "r²SCAN": 0.8}, "phonon_energy_meV": {"HSE06": 26, "DD-r²SCAN": 48, "HISS": 48, "r²SCAN": 25}, "Huang_Rhys_factor": {"HSE06": 26.0, "DD-r²SCAN": 15.0, "HISS": 15.0, "r²SCAN": 25.0}}], "electron_capture": {"reaction": "Hf_Si–O_N(-2) + e⁻ → Hf_Si–O_N(-3)", "centre": "repulsive", "energy_released_eV": {"HSE06": 2.17, "DD-r²SCAN": 2.78, "HISS": 2.56, "r²SCAN": 1.91}, "Marcus's_barrier_eV": {"HSE06": 0.54, "DD-r²SCAN": 1.14, "HISS": 0.85, "r²SCAN": 0.39}, "emitted_light_eV": {"HSE06": 1.34, "DD-r²SCAN": 1.94, "HISS": 1.7, "r²SCAN": 1.11}, "its_width_at_0_K_eV": {"HSE06": 0.47, "DD-r²SCAN": 0.56, "HISS": 0.56, "r²SCAN": 0.46}, "absorbed_light_that_frees_the_carrier_eV": {"HSE06": 3.0, "DD-r²SCAN": 3.6, "HISS": 3.4, "r²SCAN": 2.71}, "doubts_on_the_cross_section": "The coupling along the line is very weak, as it is where symmetry forbids it, so other vibrations, or a band just past the edge, may carry the capture. A point charge overstates the repulsion of so heavy or weakly screened a carrier.", "direct_multiphonon_cross_section_at_300_K_cm²": {"HSE06": "under 1e-24", "r²SCAN": "under 1e-24"}, "in_HSE06": {"coupling_eV_per_u½Å": 0.0009, "coupling_taken_at": "Hf_Si–O_N(-3)", "Sommerfeld_factor_at_300_K": 1.1e-05}}, "hole_capture": {"reaction": "Hf_Si–O_N(-3) + h⁺ → Hf_Si–O_N(-2)", "centre": "attractive", "energy_released_eV": {"HSE06": 3.59, "DD-r²SCAN": 4.17, "HISS": 4.07, "r²SCAN": 3.08}, "barrier_rests_on_an_extended_curve_in": "HSE06, DD-r²SCAN, HISS and r²SCAN", "barrier_on_the_curves_eV": {"HSE06": "over 2.5", "DD-r²SCAN": "over 2.5", "HISS": "over 2.5", "r²SCAN": "over 2.5"}, "Marcus's_barrier_eV": {"HSE06": 2.3, "DD-r²SCAN": "over 2.5", "HISS": "over 2.5", "r²SCAN": 1.63}, "emitted_light_eV": {"HSE06": 2.77, "DD-r²SCAN": 3.35, "HISS": 3.22, "r²SCAN": 2.28}, "its_width_at_0_K_eV": {"HSE06": 0.47, "DD-r²SCAN": 0.55, "HISS": 0.56, "r²SCAN": 0.46}, "absorbed_light_that_frees_the_carrier_eV": {"HSE06": 4.43, "DD-r²SCAN": 5.01, "HISS": 4.93, "r²SCAN": 3.88}, "doubts_on_the_cross_section": "In HSE06 the capture releases over three times its relaxation energy, where one vibration gives far too little, and other routes usually take over. An attractive centre often captures much faster through its hydrogen-like states.", "direct_multiphonon_cross_section_at_300_K_cm²": {"HSE06": "under 1e-24", "r²SCAN": 5.2e-24}, "in_HSE06": {"coupling_eV_per_u½Å": 0.029, "coupling_taken_at": "Hf_Si–O_N(-2)", "Sommerfeld_factor_at_300_K": 62.0}}, "agreement_between_methods": {"the_level_lies": {"in the gap's upper half": "HSE06, DD-r²SCAN, HISS and r²SCAN"}, "the_lower_barrier_on_the_curves_is": {"the electron's": "HSE06, DD-r²SCAN, HISS and r²SCAN"}, "the_electron's_capture_is": {"inverted": "HSE06, DD-r²SCAN, HISS and r²SCAN"}, "the_hole's_capture_is": {"inverted": "HSE06, DD-r²SCAN, HISS and r²SCAN"}, "range_of_λ_among_the_hybrids_as_percent_of_its_mean": 2}, "atoms_in_HSE06": {"orbital_that_takes_the_carrier": "By Löwdin's projections at x = 0.5 and one k-point, which can make like atoms differ, it has 23% on Si3 (mostly p), 23% on Si2 (mostly p) and 22% on Hf1 (mostly d), and 2% on the half of the atoms that is furthest from the defect.", "bonds_and_near_distances_that_change_most_Å_from_-2_to_-3": ["Si1–N5 2.098 → 2.582", "Si1–O1 1.769 → 1.639", "N4–Hf1 2.978 → 3.104", "N3–Hf1 2.279 → 2.226", "Si4–N5 1.696 → 1.646", "Si5–N5 1.697 → 1.647"], "columns": "atom | place at x = 0, in Å from the defect's middle | move to x = 1, in Å | moments at x = 0 and 1, in μB | Bader charges likewise", "nearest_atoms": ["Hf1 | 0.89 0.25 0.00 | 0.08 -0.07 0.00 | 0.23 0.00 | 2.32 2.31", "O1 | -1.02 0.67 0.00 | 0.13 0.21 0.00 | 0.04 0.00 | -1.45 -1.52", "Si1 | -2.62 -0.07 0.00 | 0.30 0.17 0.00 | 0.01 0.00 | 3.19 3.19", "Si2 | -0.62 -1.47 1.51 | 0.11 0.05 0.03 | 0.20 0.00 | 2.16 1.88", "Si3 | -0.62 -1.47 -1.51 | 0.11 0.05 -0.03 | 0.20 0.00 | 2.16 1.88", "N3 | 2.83 -0.95 0.00 | 0.04 -0.04 0.00 | 0.01 0.00 | -2.28 -2.29", "N4 | 0.54 3.20 0.00 | 0.01 0.05 0.00 | 0.00 0.00 | -2.38 -2.38", "N5 | -4.55 -0.89 0.01 | -0.13 -0.06 0.00 | 0.00 0.00 | -2.32 -2.30", "Si4 | -5.93 0.10 0.02 | -0.05 -0.03 0.01 | 0.00 0.00 | 3.17 3.17", "Si5 | -4.84 -2.57 0.00 | -0.03 -0.02 0.00 | 0.00 0.00 | 3.17 3.17"]}, "curves_in_HSE06": {"columns": "x | Q in u½Å | the cell's energy in eV above its own minimum, of Hf_Si–O_N(-2) | of Hf_Si–O_N(-3). Brackets mark a point that the curve leaves out, as one charge's electrons are changing their state there or before it, and a dash one that wasn't obtained.", "points": ["-1.19 | -3.69 | 2.693 | 4.698", "-0.97 | -3.03 | 1.480 | 3.258", "-0.73 | -2.26 | 0.671 | 2.174", "-0.45 | -1.41 | 0.213 | 1.397", "0.00 | 0.00 | 0.000 | 0.630", "0.25 | 0.78 | 0.045 | 0.362", "0.50 | 1.56 | 0.166 | 0.168", "0.75 | 2.34 | 0.355 | 0.044", "1.00 | 3.11 | 0.619 | 0.000", "1.45 | 4.52 | 1.327 | 0.174", "1.82 | 5.66 | 2.189 | 0.632", "2.18 | 6.79 | 3.335 | 1.425", "2.54 | 7.92 | (4.780) | 2.620"]}, "host_crystal": {"primitive_cell_Å": ["0.0000 0.0000 -2.9061", "3.8027 -6.5865 0.0000", "-7.6055 0.0000 0.0000"], "supercell_matrix": [[0, 2, 1], [0, 1, -1], [-4, -1, 0]], "nearest_image_Å": 13.2, "means_over_directions_in_r²SCAN": {"optical_permittivity": 4.02, "static_permittivity": 7.75, "mean_longitudinal_optical_phonon_meV": 130}, "masses_of_one_band_and_valley_in_HSE06": {"electron": {"density_of_states": 0.71, "harmonic_mean": 0.47}, "hole": {"density_of_states": 1.0, "harmonic_mean": 0.96}}}, "notes_on_the_results": {"notes_with_values_in_HSE06_unless_they_name_another_method": ["In Hf_Si–O_N(-2), O has left its site.", "Hf_Si–O_N(-2) is never the lowest charge (a negative U), by at least 0.80 eV: -1 and -3 are equal at 4.41 eV from the valence band's edge, though their lowest states and its own aren't all on one kind of site.", "In Hf_Si–O_N(-3), O has left its site.", "When the lowest Hf_Si–O_N(-2) was given an electron, it relaxed to a state 1.39 eV above the lowest Hf_Si–O_N(-3), which lies on site 2 of N's 2 kinds (3 Si at a mean 1.74 Å in the crystal).", "In DD-r²SCAN and HISS an atom ended over 0.25 Å from its start, so the values are for another structure than HSE06's."]}, "run_times": ["HSE06 relaxation and search for lower electronic states in our DFT code, 4 runs (168 atoms): 19 to 26 s each on one H100.", "HSE06 in our DFT code: both charges' relaxations, the points of both curves, and the searches for lower electronic states (168 atoms): 142 s on one H100.", "HSE06 relaxation of the perfect supercell, and band edges in the primitive cell, in our DFT code (168 atoms): 12 s on one H200.", "HSE06 electron–phonon couplings with the band edges in our DFT code (168 atoms): 115 s on one H100.", "DD-r²SCAN in our DFT code: both charges' relaxations, the points of both curves, and the searches for lower electronic states (168 atoms): 216 s on one H100.", "DD-r²SCAN relaxation of the perfect supercell, and band edges in the primitive cell, in our DFT code (168 atoms): 16 s on one H200.", "HISS in our DFT code: both charges' relaxations, the points of both curves, and the searches for lower electronic states (168 atoms): 194 s on one H100.", "HISS relaxation of the perfect supercell, and band edges in the primitive cell, in our DFT code (168 atoms): 27 s on one H200.", "r²SCAN in our DFT code: both charges' relaxations, the points of both curves, and the searches for lower electronic states (168 atoms): 731 s on 32 vCPUs (AMD EPYC 9755).", "r²SCAN relaxation of the perfect supercell, and band edges in the primitive cell, in our DFT code (168 atoms): 9 s on 32 vCPUs (AMD EPYC)."]}